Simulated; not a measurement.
{"formula": "Ti4GaSi7", "space_group": "I-4m2", "property": "Bader charges", "method": {"name": "r²SCAN, with Bader's analysis of the density", "program": "our DFT code", "known_error": "In our tests on over 100 crystals, our DFT code's and VASP's mean charges of an element differed by 0.01 e in the median, and by about 0.3 e at most, in perchlorates, where our DFT code's match a calculation with all the electrons."}, "notes": ["Sites are numbered by element in the order of the structure's list, and are given only where an element's atoms differ by 0.05 e or more.", "A Bader charge is not an oxidation state: in a salt it's usually smaller, and in an alloy it also counts how the atoms share the space.", "Our own script averages the atoms' charges, and gives any maximum of the density on a bond between two like atoms of a non-metal or metalloid to those atoms.", "Electrons between the atoms, as in an electride, count as an atom's unless the density has a maximum there."], "structure": {"cell": {"a": 3.561, "c": 27.193}, "sites": [["Ti", "4e", 0, 0, 0.1772], ["Ti", "4f", 0, 0.5, 0.0759], ["Ga", "2a", 0, 0, 0], ["Si", "2b", 0, 0, 0.5], ["Si", "2c", 0, 0.5, 0.25], ["Si", "2d", 0, 0.5, 0.75], ["Si", "4e", 0, 0, 0.3464], ["Si", "4f", 0, 0.5, 0.595]], "relaxed_in": "r²SCAN", "starting_structure": "a calculated one, made by putting other elements into a structure from the Materials Project or the Crystallography Open Database and relaxing it with the learned potential PET-OMat"}, "values": {"mean_charges_e": {"Ti": 1.26, "Ga": -0.18, "Si": -0.69}, "charges_of_unlike_sites_e": {"Si1": -0.62, "Si2": -0.47, "Si3": -0.51, "Si4": -0.82, "Si5": -0.8}, "mean_basin_volumes_Å3": {"Ti": 9.9, "Ga": 14.7, "Si": 16.9}}, "ground_state": {"method": "r²SCAN", "program": "our DFT code", "energy_above_hull_meV_per_atom": 0, "magnetic_order": "none"}, "run_times": {"this_property": ["Our DFT code, r²SCAN single point with Bader charges (12 atoms, 512 k-points): 34 s on 4 vCPUs (AMD EPYC)."]}}